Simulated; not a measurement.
{"formula": "ScZrIn2", "space_group": "Pmmm", "property": "relaxed structure and formation energy", "method": {"name": "r²SCAN", "program": "dft", "known_error": "On alloys and other crystals with few anions or none in our tests, it missed measured formation enthalpies by 0.05 eV per atom and volumes by 1.5% on average. Its competing phases and elements may have used any of our builds. Put on one zero, their energies agreed within 0.13 meV per atom in nine of ten, but about one magnetic run in fifty ended in another state."}, "notes": ["A learned potential took the relaxation's first steps, and DFT finished it. No distortion of lower symmetry was looked for, except any that an order of spins or orbitals brings, so the crystal may be unstable against one.", "The hull is built from a list of measured and predicted phases of these elements, in the same method. Most of those were relaxed by a learned potential and then loosely by DFT, which in a few left the potential's cell as it was.", "In our tests the cohesive energies of 22 transition metals missed by 0.4 eV per atom on average, and a compound carries its elements' errors in proportion.", "The states at the Fermi level are averaged over about 0.1 eV.", "The formation energy is relative to hcp Sc (ferromagnetic in r²SCAN, unlike the real metal; the moments lower that metal by about 40 meV per Sc atom), ω-Zr (lower in r²SCAN than its usual form) and tetragonal In.", "r²SCAN can give a metal moments that are too large, or that the real one lacks, and can choose the wrong order."], "caution": "Some of these results are doubtful; see the notes after them.", "structure": {"cell": {"a": 3.157, "b": 4.402, "c": 6.359}, "sites": [["Sc", "1a", 0, 0, 0], ["Zr", "1c", 0, 0, 0.5], ["In", "2t", 0.5, 0.5, 0.2491]], "relaxed_in": "r²SCAN", "before_relaxation": {"source": "a calculated one from the Alexandria database", "space_group": "Pmmm", "cell": {"a": 3.185, "b": 4.381, "c": 6.38}, "sites": [["Sc", "1a", 0, 0, 0], ["Zr", "1c", 0, 0, 0.5], ["In", "2t", 0.5, 0.5, 0.2485]]}}, "values": {"formation_energy_eV_per_atom": -0.484, "energy_above_hull_meV_per_atom": 11, "cohesive_energy_eV_per_atom": 4.11, "band_gap_eV": 0.0, "states_at_fermi_level_per_eV_per_atom": 0.51, "unenhanced_sommerfeld_coefficient_mJ_per_K2_per_mol_of_atoms": 1.2, "density_g_per_cm3": 6.87, "volume_Å3_per_atom": 22.1, "magnetic_order": "antiferromagnetic", "kind_of_order_is_decided_in_this_method": false, "net_moment_μB_per_formula_unit": 0.0, "dimensions_of_bonding": 3, "is_polar": false, "nearest_neighbours_Å": {"Sc–In": 3.14, "Zr–In": 3.14}, "neighbours": {"Sc": "8 In at 3.14 Å, 2 Sc at 3.16 Å and 2 Zr at 3.18 Å [cuboctahedron]", "Zr": "8 In at 3.14 Å, 2 Zr at 3.16 Å and 2 Sc at 3.18 Å [cuboctahedron]", "In": "4 Sc at 3.14 Å, 4 Zr at 3.14 Å and 4 In (2 at 3.16, 1 at 3.17 and 1 at 3.19 Å) [cuboctahedron]"}, "lowest_mixture_of_other_formulas": [{"formula": "Sc4ZrIn5", "space_group": "P4/mmm", "share_of_atoms": 0.625, "formation_energy_eV_per_atom": -0.532, "structure_is_from": "Alexandria"}, {"formula": "ZrIn", "space_group": "P4/mmm", "share_of_atoms": 0.375, "formation_energy_eV_per_atom": -0.434, "structure_is_from": "the Materials Project"}], "energy_above_that_mixture_meV_per_atom": 11}, "notes_on_the_results": {"notes": ["Another structure of this formula, one from Alexandria in space group P4/mmm, lies 9 meV per atom below the crystal. That structure has a formation energy of −0.493 eV per atom and 22.1 Å³ per atom, and is listed with 4 atoms in its primitive cell. On its own mesh of k-points, that structure's gap is zero in r²SCAN.", "The magnetic order is undecided, since the lowest states are too close to rank with confidence."]}, "run_times": {"relaxation_and_ground_state": ["The learned potential PET-MAD, first guess at the structure, which DFT may not use (4 atoms): 14 s on 4 vCPUs (AMD EPYC).", "r²SCAN single point, 22 runs: from 8 s (4 atoms, 108 k-points, spin-polarised) to 32 s (8 atoms, 252 k-points, spin-polarised, light settings) on 4 vCPUs (Intel Xeon), summing to 6.4 min.", "r²SCAN single point, 7 runs (spin-polarised): from 8 s (16 atoms, 132 k-points, light settings) to 26 s (16 atoms, 624 k-points) on 16 vCPUs, summing to 1.8 min.", "r²SCAN relaxation, 6 runs (spin-polarised): from 15 s (4 atoms, 2,496 k-points, 4 steps) to 2.0 min (16 atoms, 624 k-points, 4 steps) on 16 vCPUs, summing to 4.0 min.", "r²SCAN single point with band energies (16 atoms, 624 k-points, bands at 156 k-points, spin-polarised): 2.1 min on 16 vCPUs (Intel Xeon).", "Together these used 2.6 vCPU-hours."]}}